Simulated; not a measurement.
{"formula": "Ba3LaYS6", "space_group": "R-3c", "property": "spin–orbit splittings at the band edges", "method": {"name": "r²SCAN with spin–orbit coupling", "program": "dft", "known_error": "In our tests on 11 semiconductors with no atom heavier than tellurium, r²SCAN's split-off energies were typically 5% under the measured ones (in Carrier and Wei, arXiv:cond-mat/0403409), while its gaps are usually too narrow, and its spin splittings have had only one test against measurement (Sakano et al., arXiv:1205.3005)."}, "notes": ["The bands, and so the gap, were made self-consistent with spin–orbit coupling, with no atom moved.", "The crystal has an inversion, which with time reversal keeps every level twofold, so no band's spins are split.", "Coordinates of k are in the reciprocal axes of the conventional cell.", "The remaining notes are on the crystal's structure and ground state.", "The gap in r²SCAN+rVV10 is typically 20 to 30% too narrow, by our tests."], "structure": {"cell": {"a": 12.216, "c": 14.467}, "sites": [["Ba", "18e", 0.3756, 0, 0.25], ["La", "6a", 0, 0, 0.25], ["Y", "6b", 0, 0, 0], ["S", "36f", 0.0242, 0.1864, 0.3855]], "relaxed_in": "r²SCAN+rVV10", "starting_structure": "a guess, made by putting other elements into another crystal's structure, and relaxing or resizing it with learned potentials"}, "values": {"r²SCAN_gap_without_the_coupling_eV": 2.6, "r²SCAN_gap_with_the_coupling_eV": 2.56, "valence_top_at": "Γ", "conduction_bottom_at": "near k = (0.33, 0.33, 0)", "valence_split_off_energy_eV": 0.12, "valence_spin_splitting_meV": 0, "valence_spin_splitting_coefficient_α_eV_Å": 0, "conduction_spin_splitting_meV": 0, "conduction_spin_splitting_coefficient_α_eV_Å": 0}, "ground_state": {"method": "r²SCAN+rVV10", "program": "dft", "energy_above_hull_meV_per_atom": 0, "magnetic_order": "none"}, "notes_on_the_results": {"notes": ["Without the coupling, the valence edge at Γ has three levels within 20 meV. With it, the second pair of levels there lies 13 meV lower than the first, and the third 123 meV lower. That fits one threefold level which the crystal field has split, with a split-off energy of 116 meV, though the levels' orbitals weren't examined.", "Without the coupling, the conduction edge isn't a threefold level that lies clear of the other bands, so it gets no split-off energy."]}, "run_times": {"this_property": ["r²SCAN single point, 2 runs (22 atoms): 13 s (3×3×3 k-mesh) and 21 s (80 k-points) on 4 vCPUs (AMD EPYC).", "r²SCAN single point with band energies, 2 runs (22 atoms, 3×3×3 k-mesh): 9 s (bands at 15 k-points) and 15 s (bands at 28 k-points) on 16 vCPUs (AMD EPYC).", "r²SCAN+SOC single point with band energies (22 atoms, 3×3×3 k-mesh, with a search for the band edges over many further k-points): 19 s on 16 vCPUs (AMD EPYC).", "Together these used 14 vCPU-minutes."]}}